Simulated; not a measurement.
{"formula": "BaAu2ZnAl", "space_group": "I-4m2", "property": "plasma frequency and Fermi velocity", "method": {"name": "r²SCAN", "program": "The DFT code and BoltzTraP2 26.3.1", "known_error": "In our tests on 28 metals, its plasma frequencies missed the measured ones by 13% in the median and were mostly too high, most of all in the magnets Fe and FeSn, at 1.7 and 2.6 times the measured."}, "notes": ["BoltzTraP2 interpolated the bands from 180 irreducible k-points. The sums over the Fermi surface are at 300 K, without spin–orbit coupling. The plasma frequency is Drude's, unscreened. All electrons are taken to have one mean free path λ, which isn't calculated. Correlations that make electrons heavier are left out."], "values": {"plasma_frequency_eV": 4.86, "rms_fermi_velocity_1e5_m_per_s": 6.64, "resistivity_times_mean_free_path_1e-16_ohm_m2": 14.9, "lowest_plasma_frequency_eV": 3.31, "highest_plasma_frequency_eV": 5.47, "resistivity_times_mean_free_path_along_best_axis_1e-16_ohm_m2": 11.7, "resistivity_times_mean_free_path_along_worst_axis_1e-16_ohm_m2": 32.6}, "structure": {"cell": {"a": 4.479, "c": 11.494}, "sites": [["Ba", "2a", 0, 0, 0], ["Au", "4e", 0, 0, 0.3674], ["Zn", "2c", 0, 0.5, 0.25], ["Al", "2d", 0, 0.5, 0.75]], "relaxed_in": "r²SCAN", "starting_structure": "a calculated one from the Alexandria database"}, "ground_state": {"method": "r²SCAN", "program": "dft", "energy_above_hull_meV_per_atom": 28, "magnetic_order": "none"}, "notes_on_the_results": {"notes": ["The plasma frequency is 5.47 eV in the ab plane and 3.31 along c, with a root mean square of 4.86. On their own k-mesh, these sums have 0.47 states per eV and atom at the Fermi level.", "The resistivity times λ is 11.7 × 10⁻¹⁶ Ω m² in the ab plane and 32.6 along c, with a harmonic mean of 14.9."]}, "run_times": {"this_property": ["r²SCAN single point with band energies, 3 runs (5 atoms, 400 k-points): from 15 s (bands at 87 k-points) to 32 s (bands at 320 k-points) on 4 vCPUs (AMD EPYC), summing to 72 s.", "BoltzTraP2, band interpolation and Boltzmann transport, 2 runs (5 atoms, 5 bands): 11 s (87 irreducible k-points) and 11 s (180 irreducible k-points) on 4 vCPUs (Intel Xeon).", "Together these used 6.3 vCPU-minutes."]}}